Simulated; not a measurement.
{"series": "Core levels after adsorption of the monoaminosilanes on bare TiN(100)", "what_changes": "the amino group", "about": "These values are gathered from the members' own records, and the series may have further members that aren't given here. A pair of members is compared in the methods that have both. The methods disagree on it if two put it in opposite orders, each by more than any stated margin, and it's otherwise too close to tell if one is within that margin. Signs are counted likewise. A percentage is null where the mean size is within the margin. Agreement between methods doesn't show that they're right.", "quantities": [{"quantity": "Si 2p3/2 binding energy from the Fermi level, in eV", "methods_and_checks": ["Plane-wave PAW DFT in VASP 6.6.1, as the difference of total energies with and without a core hole, corrected on a surface for the hole's periodic images. Each functional takes the same structure, which r²SCAN+rVV10 in our DFT code relaxed, mostly from a learned potential's proposal. Each element's binding energies are tied to one measured line, so the functionals' agreement on their size shows little, and it's their changes between members that test them. The runs have a frozen core, and on our test molecules r²SCAN's 2p shifts of Al, Si, P and S were on average 6 to 7% larger than all-electron PySCF's, by up to 0.6 eV, and some metals' were off by as large a share or more. A small shift whose initial- and final-state parts nearly cancel can be off by a larger one. A member with unlike atoms of an element gives the sort that its note names. Unless the quantity names an element, that atom can be of another element from one member to the next, as the one that binds comes first. Outside metals each face has its own zero, its vacuum level, so a change of binding energy between faces includes that of their potentials, and spectra wouldn't show it as it stands. Members can differ in their site and coverage, and their own records have the known errors."], "members": [{"member": "SiH3(NMe2)", "note": "2p3/2 of Si in SiH3(NMe2), bonded to 3 H and N, and to N of the surface; its sort is unchecked against measurements", "r²SCAN": 101.68, "RPBE": 101.56, "PBEsol": 101.48}, {"member": "SiH3(NiPr2)", "note": "2p3/2 of Si in SiH3(NiPr2), bonded to 3 H and N, and to N of the surface; its sort is unchecked against measurements", "r²SCAN": 101.68, "RPBE": 101.55, "PBEsol": 101.47}, {"member": "SiH3(NSi2H6)", "note": "2p3/2 of Si in SiH3(NSi2H6), bonded to 3 H and N, and to N of the surface; its sort is unchecked against measurements", "r²SCAN": 101.85, "RPBE": 101.7, "PBEsol": 101.62}], "agreement": {"margin": 0.1, "all methods": {"on_each_member's_sign": {"agree": 3, "disagree": 0}, "on_each_pair's_order": {"agree": 2, "disagree": 0, "too_close_to_tell": 1}}, "RPBE against r²SCAN": {"on_each_member's_sign": {"agree": 3, "disagree": 0}, "on_each_pair's_order": {"agree": 2, "disagree": 0, "too_close_to_tell": 1}, "mean_difference": -0.133, "mean_absolute_difference_as_percent_of_the_mean_size": 0.1, "mean_absolute_difference_in_changes_between_members_as_percent_of_their_mean_size": 17.6}, "PBEsol against r²SCAN": {"on_each_member's_sign": {"agree": 3, "disagree": 0}, "on_each_pair's_order": {"agree": 2, "disagree": 0, "too_close_to_tell": 1}, "mean_difference": -0.213, "mean_absolute_difference_as_percent_of_the_mean_size": 0.2, "mean_absolute_difference_in_changes_between_members_as_percent_of_their_mean_size": 17.6}}}, {"quantity": "shift of the named atom's line from the free molecule's, in eV", "methods_and_checks": ["Plane-wave PAW DFT in VASP 6.6.1, as the difference of total energies with and without a core hole, corrected on a surface for the hole's periodic images. Each functional takes the same structure, which r²SCAN+rVV10 in our DFT code relaxed, mostly from a learned potential's proposal. Each element's binding energies are tied to one measured line, so the functionals' agreement on their size shows little, and it's their changes between members that test them. The runs have a frozen core, and on our test molecules r²SCAN's 2p shifts of Al, Si, P and S were on average 6 to 7% larger than all-electron PySCF's, by up to 0.6 eV, and some metals' were off by as large a share or more. A small shift whose initial- and final-state parts nearly cancel can be off by a larger one. A member with unlike atoms of an element gives the sort that its note names. Unless the quantity names an element, that atom can be of another element from one member to the next, as the one that binds comes first. Outside metals each face has its own zero, its vacuum level, so a change of binding energy between faces includes that of their potentials, and spectra wouldn't show it as it stands. Members can differ in their site and coverage, and their own records have the known errors."], "members": [{"member": "SiH3(NMe2)", "note": "2p3/2 of Si in SiH3(NMe2), bonded to 3 H and N, and to N of the surface; counted from free SiH3(NMe2)'s Si bonded to 3 H and N; its sort is unchecked against measurements", "r²SCAN": -2.32, "RPBE": -2.48, "PBEsol": -2.3}, {"member": "SiH3(NiPr2)", "note": "2p3/2 of Si in SiH3(NiPr2), bonded to 3 H and N, and to N of the surface; counted from free SiH3(NiPr2)'s Si bonded to 3 H and N; its sort is unchecked against measurements", "r²SCAN": -2.03, "RPBE": -2.18, "PBEsol": -2.0}, {"member": "SiH3(NSi2H6)", "note": "2p3/2 of Si in SiH3(NSi2H6), bonded to 3 H and N, and to N of the surface; counted from free SiH3(NSi2H6)'s Si bonded to 3 H and N; its sort is unchecked against measurements", "r²SCAN": -2.6, "RPBE": -2.75, "PBEsol": -2.58}], "agreement": {"margin": 0.1, "all methods": {"on_each_member's_sign": {"agree": 3, "disagree": 0}, "on_each_pair's_order": {"agree": 3, "disagree": 0}}, "RPBE against r²SCAN": {"on_each_member's_sign": {"agree": 3, "disagree": 0}, "on_each_pair's_order": {"agree": 3, "disagree": 0}, "mean_difference": -0.153, "mean_absolute_difference_as_percent_of_the_mean_size": 6.6, "mean_absolute_difference_in_changes_between_members_as_percent_of_their_mean_size": 1.8}, "PBEsol against r²SCAN": {"on_each_member's_sign": {"agree": 3, "disagree": 0}, "on_each_pair's_order": {"agree": 3, "disagree": 0}, "mean_difference": 0.0233, "mean_absolute_difference_as_percent_of_the_mean_size": 1.0, "mean_absolute_difference_in_changes_between_members_as_percent_of_their_mean_size": 1.8}}}, {"quantity": "N 1s binding energy from the Fermi level, in eV", "methods_and_checks": ["Plane-wave PAW DFT in VASP 6.6.1, as the difference of total energies with and without a core hole, corrected on a surface for the hole's periodic images. Each functional takes the same structure, which r²SCAN+rVV10 in our DFT code relaxed, mostly from a learned potential's proposal. Each element's binding energies are tied to one measured line, so the functionals' agreement on their size shows little, and it's their changes between members that test them. The runs have a frozen core, and on our test molecules r²SCAN's 2p shifts of Al, Si, P and S were on average 6 to 7% larger than all-electron PySCF's, by up to 0.6 eV, and some metals' were off by as large a share or more. A small shift whose initial- and final-state parts nearly cancel can be off by a larger one. A member with unlike atoms of an element gives the sort that its note names. Unless the quantity names an element, that atom can be of another element from one member to the next, as the one that binds comes first. Outside metals each face has its own zero, its vacuum level, so a change of binding energy between faces includes that of their potentials, and spectra wouldn't show it as it stands. Members can differ in their site and coverage, and their own records have the known errors."], "members": [{"member": "SiH3(NMe2)", "note": "1s of N in SiH3(NMe2), bonded to 2 C and Si, and to Ti of the surface; its own record has a doubt; its sort is unchecked against measurements. With a hole in every cell the work function is under 2 eV, so the species probably draws too many electrons.", "r²SCAN": 399.85, "RPBE": 399.76, "PBEsol": 399.84}, {"member": "SiH3(NiPr2)", "note": "1s of N in SiH3(NiPr2), bonded to 2 C and Si; its own record has a doubt; its sort is unchecked against measurements. With a hole in every cell the work function is under 2 eV, so the species probably draws too many electrons.", "r²SCAN": 399.3, "RPBE": 399.23, "PBEsol": 399.3}, {"member": "SiH3(NSi2H6)", "note": "1s of N in SiH3(NSi2H6), bonded to 3 Si, and to Ti of the surface; its sort is unchecked against measurements", "r²SCAN": 399.13, "RPBE": 398.98, "PBEsol": 399.08}], "agreement": {"margin": 0.1, "all methods": {"on_each_member's_sign": {"agree": 3, "disagree": 0}, "on_each_pair's_order": {"agree": 3, "disagree": 0}}, "RPBE against r²SCAN": {"on_each_member's_sign": {"agree": 3, "disagree": 0}, "on_each_pair's_order": {"agree": 3, "disagree": 0}, "mean_difference": -0.103, "mean_absolute_difference_as_percent_of_the_mean_size": 0.0, "mean_absolute_difference_in_changes_between_members_as_percent_of_their_mean_size": 11.1}, "PBEsol against r²SCAN": {"on_each_member's_sign": {"agree": 3, "disagree": 0}, "on_each_pair's_order": {"agree": 3, "disagree": 0}, "mean_difference": -0.02, "mean_absolute_difference_as_percent_of_the_mean_size": 0.0, "mean_absolute_difference_in_changes_between_members_as_percent_of_their_mean_size": 6.9}}}, {"quantity": "C 1s binding energy from the Fermi level, in eV", "methods_and_checks": ["Plane-wave PAW DFT in VASP 6.6.1, as the difference of total energies with and without a core hole, corrected on a surface for the hole's periodic images. Each functional takes the same structure, which r²SCAN+rVV10 in our DFT code relaxed, mostly from a learned potential's proposal. Each element's binding energies are tied to one measured line, so the functionals' agreement on their size shows little, and it's their changes between members that test them. The runs have a frozen core, and on our test molecules r²SCAN's 2p shifts of Al, Si, P and S were on average 6 to 7% larger than all-electron PySCF's, by up to 0.6 eV, and some metals' were off by as large a share or more. A small shift whose initial- and final-state parts nearly cancel can be off by a larger one. A member with unlike atoms of an element gives the sort that its note names. Unless the quantity names an element, that atom can be of another element from one member to the next, as the one that binds comes first. Outside metals each face has its own zero, its vacuum level, so a change of binding energy between faces includes that of their potentials, and spectra wouldn't show it as it stands. Members can differ in their site and coverage, and their own records have the known errors."], "members": [{"member": "SiH3(NMe2)", "note": "1s of C in SiH3(NMe2), bonded to 3 H and N; its own record has a doubt; its sort is unchecked against measurements. With a hole in every cell the work function is under 2 eV, so the species probably draws too many electrons.", "r²SCAN": 286.73, "RPBE": 286.61, "PBEsol": 286.53}, {"member": "SiH3(NiPr2)", "note": "1s of C in SiH3(NiPr2), bonded to H, N and 2 C; its own record has a doubt; its sort is unchecked against measurements. With a hole in every cell the work function is under 2 eV, so the species probably draws too many electrons.", "r²SCAN": 286.78, "RPBE": 286.71, "PBEsol": 286.66}], "agreement": {"margin": 0.1, "all methods": {"on_each_member's_sign": {"agree": 2, "disagree": 0}, "on_each_pair's_order": {"agree": 0, "disagree": 0, "too_close_to_tell": 1}}, "RPBE against r²SCAN": {"on_each_member's_sign": {"agree": 2, "disagree": 0}, "on_each_pair's_order": {"agree": 0, "disagree": 0, "too_close_to_tell": 1}, "mean_difference": -0.095, "mean_absolute_difference_as_percent_of_the_mean_size": 0.0, "mean_absolute_difference_in_changes_between_members_as_percent_of_their_mean_size": null}, "PBEsol against r²SCAN": {"on_each_member's_sign": {"agree": 2, "disagree": 0}, "on_each_pair's_order": {"agree": 0, "disagree": 0, "too_close_to_tell": 1}, "mean_difference": -0.16, "mean_absolute_difference_as_percent_of_the_mean_size": 0.1, "mean_absolute_difference_in_changes_between_members_as_percent_of_their_mean_size": null}}}, {"quantity": "shift from the substrate's own line, of a surface atom that the species has changed, in eV", "methods_and_checks": ["Plane-wave PAW DFT in VASP 6.6.1, as the difference of total energies with and without a core hole, corrected on a surface for the hole's periodic images. Each functional takes the same structure, which r²SCAN+rVV10 in our DFT code relaxed, mostly from a learned potential's proposal. Each element's binding energies are tied to one measured line, so the functionals' agreement on their size shows little, and it's their changes between members that test them. The runs have a frozen core, and on our test molecules r²SCAN's 2p shifts of Al, Si, P and S were on average 6 to 7% larger than all-electron PySCF's, by up to 0.6 eV, and some metals' were off by as large a share or more. A small shift whose initial- and final-state parts nearly cancel can be off by a larger one. A member with unlike atoms of an element gives the sort that its note names. Unless the quantity names an element, that atom can be of another element from one member to the next, as the one that binds comes first. Outside metals each face has its own zero, its vacuum level, so a change of binding energy between faces includes that of their potentials, and spectra wouldn't show it as it stands. Members can differ in their site and coverage, and their own records have the known errors."], "members": [{"member": "SiH3(NMe2)", "note": "2p3/2 of surface Ti bonded to 5 N, and to N of the species; its sort is unchecked against measurements", "r²SCAN": 0.03, "RPBE": 0.01, "PBEsol": 0.01}, {"member": "SiH3(NiPr2)", "note": "1s of surface N bonded to 5 Ti, and to Si of the species; its sort is unchecked against measurements", "r²SCAN": 0.23, "RPBE": 0.19, "PBEsol": 0.17}, {"member": "SiH3(NSi2H6)", "note": "2p3/2 of surface Ti bonded to 5 N, and to N of the species; its sort is unchecked against measurements", "r²SCAN": -0.09, "RPBE": -0.09, "PBEsol": -0.09}], "agreement": {"margin": 0.1, "all methods": {"on_each_member's_sign": {"agree": 1, "disagree": 0, "too_close_to_tell": 2}, "on_each_pair's_order": {"agree": 2, "disagree": 0, "too_close_to_tell": 1}}, "RPBE against r²SCAN": {"on_each_member's_sign": {"agree": 1, "disagree": 0, "too_close_to_tell": 2}, "on_each_pair's_order": {"agree": 2, "disagree": 0, "too_close_to_tell": 1}, "mean_difference": -0.02, "mean_absolute_difference_as_percent_of_the_mean_size": 17.1, "mean_absolute_difference_in_changes_between_members_as_percent_of_their_mean_size": 12.5}, "PBEsol against r²SCAN": {"on_each_member's_sign": {"agree": 1, "disagree": 0, "too_close_to_tell": 2}, "on_each_pair's_order": {"agree": 2, "disagree": 0, "too_close_to_tell": 1}, "mean_difference": -0.0267, "mean_absolute_difference_as_percent_of_the_mean_size": 22.9, "mean_absolute_difference_in_changes_between_members_as_percent_of_their_mean_size": 18.8}}}]}